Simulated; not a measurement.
{"molecule": "SiBrI2", "what": "The cross section and rate for the ionisation of bromodiiodosilyl radical by electrons, with its polarisability, in the gas", "formula": "BrI2Si", "about": "Each species is calculated as one molecule in vacuum, in its lowest form found. Molecules are chosen to fill series, and some have never been made.", "series": ["The ions of MBrI2, in the gas", "The ions of SiI2X, in the gas", "The ions of SiBrX2, in the gas", "The ions of SiBrₙI2, in the gas", "The ions of SiBr₃₋ₙIₙ, in the gas", "The ions of SiBrIₙ, in the gas"], "method": {"structure": "The lowest form found of the neutral, a doublet, from starts that the learned potential OrbMol-v2 proposed. It was relaxed in ωB97X-D3(BJ), in PySCF.", "cross_section": "The binary-encounter-Bethe (BEB) model of Kim and Rudd (Phys. Rev. A 50, 3954), a formula with no fitted constant, on the binding and kinetic energies of Hartree–Fock orbitals from PySCF 2.15.1. Those are in def2-TZVP. The level with the largest share (90%) of the orbital that ωB97X-D3(BJ)'s ion lacks is moved to ωB97M-V's vertical ionisation energy, as is any that lies above that, and the others keep Hartree–Fock's energies, which are often too deep. The rates depend strongly on those levels, so they're rougher than the peak. It's the total over all the ions that a collision gives, but leaves out excitation followed by autoionisation. Orbitals of like energies are listed together. Atoms beyond Ne have that basis uncontracted, and SBKJC core potentials, after Huo and Kim (Chem. Phys. Lett. 319, 576). Ionisation from those cores is left out.", "on_G₀W₀'s_levels": "The same sum, on ωB97X-D3(BJ)'s orbitals in that basis, with their binding energies from PySCF's G₀W₀ (density-fitted, by analytic continuation), and with no level moved. Each estimates a band of the photoelectron spectrum, without spin–orbit coupling, though beyond about 20 eV a real band often breaks up into satellites. Levels that DFT puts deeper than 40 eV only keep DFT's energies, and are marked so. A level's make-up is Löwdin's, in the free atoms' orbitals. Each spin has levels of its own, which only roughly stand for the ion's multiplets.", "dipole_and_polarisability": "ωB97M-V without its VV10 term, in PySCF, with all electrons in x2c-TZVPPall and diffuse functions. The polarisability is the electronic part alone, from the dipole in small static fields."}, "checks_against_measurements": ["On 13 measured peak cross sections of main-group molecules (etchants, CO2 and halides of Si, Ga, Ge and Sn), BEB on Hartree–Fock's levels is off by a mean of 1.54 Å² (20.6%), and it misses the limits that were set beforehand (20% in values, 50% in their differences, and 85% of those with the right sign). Its mean signed error is -9.8%, and its largest is 3.71 Å². Its differences between related molecules are 38% off, and 10 of the 11 that are clearly not zero have the right sign. On those 13, BEB on G₀W₀'s levels is off by 22.7%, and misses the limits too. On 7 more (alcohols, oxides of nitrogen and C2H2), which are too few to judge, the two are off by 12.5% and 20.6%, or 16.1% and 19.5% with a rough value for SiMe4.", "The rates, and the cross sections away from the peak, aren't checked.", "On 240 measured photoelectron bands up to 20 eV, of 50 small closed-shell molecules with no metal (matched in order), G₀W₀ is off by a mean of 0.24 eV (1.6%) and at most 1.0 eV, which passes the limit of 3% that was set beforehand. On 58 measured first bands of closed shells, many with heavy atoms, G₀W₀ is off by a mean of 0.15 eV (1.3%) and at most 0.5 eV, which passes the limit of 3% that was set beforehand. Radicals' aren't checked.", "On 16 measured polarisabilities (of hydrides, halides, three metallocenes and OsO4), ωB97M-V is off by a mean of 0.31 Å³ (3.6%), which passes the limit of 6% that was set beforehand, as do its trends. It had no case like this one, so this counts as unchecked."], "vertical_ionisation_energy_eV": {"ωB97M-V": 8.17, "PBE0-D3(BJ)": 8.22, "r²SCAN-D4": 8.2, "B2GP-PLYP-D3(BJ)": 8.12, "CCSD(T)": 8.12}, "Hartree–Fock_orbitals_[binding_eV,kinetic_eV,electrons]": [[9.2, 15.8, 1, "moved to the ionisation energy"], [10.3, 14.3, 2], [10.6, 13.9, 2], [10.8, 14.3, 2], [11.1, 13.0, 1], [11.5, 16.8, 1], [11.6, 14.1, 1], [11.8, 16.6, 1], [12.4, 15.4, 1], [13.2, 13.9, 2], [13.5, 13.8, 1], [13.5, 15.4, 1], [13.9, 15.8, 1], [17.2, 12.7, 1], [18.3, 11.9, 1], [24.7, 10.4, 2], [25.5, 9.4, 2], [28.9, 12.3, 2]], "BEB_cross_section_Å²": {"10 eV": 0.295, "12 eV": 1.49, "15 eV": 4.61, "20 eV": 9.13, "30 eV": 14.1, "50 eV": 17.0, "70 eV": 16.8, "100 eV": 15.4, "200 eV": 11.2, "500 eV": 6.12, "1000 eV": 3.61}, "its_peak": {"eV": 56, "Å²": 17.1}, "BEB_rate_coefficient_for_Maxwellian_electrons_m³_per_s": {"kT = 2 eV": {"value": 8.2e-16, "with_the_methods'_highest_and_lowest_ionisation_energies": [8.1e-16, 8.3e-16]}, "kT = 3 eV": {"value": 5.9e-15, "with_the_methods'_highest_and_lowest_ionisation_energies": [5.8e-15, 5.9e-15]}, "kT = 5 eV": {"value": 3.3e-14, "with_the_methods'_highest_and_lowest_ionisation_energies": [3.3e-14, 3.4e-14]}, "kT = 10 eV": {"value": 1.5e-13, "with_the_methods'_highest_and_lowest_ionisation_energies": [1.5e-13, 1.5e-13]}}, "on_G₀W₀'s_levels": {"G₀W₀_levels_[binding_eV,kinetic_eV,electrons,make-up]": [[8.5, 16.0, 1, "39% I 5p, 29% Si 3p"], [9.9, 14.7, 2, "94% I 5p"], [10.1, 14.3, 2, "91% I 5p"], [10.4, 15.0, 2, "74% I 5p, 22% Br 4p"], [10.7, 13.6, 1, "80% I 5p"], [11.0, 14.1, 1, "69% I 5p, 27% Br 4p"], [11.1, 16.7, 2, "57% Br 4p, 39% I 5p"], [11.8, 14.5, 1, "61% Br 4p, 22% I 5p"], [12.2, 13.6, 1, "48% Br 4p, 26% Si 3p"], [12.7, 13.8, 2, "48% I 5p, 24% Br 4p"], [12.8, 15.4, 1, "40% Br 4p, 32% I 5p"], [13.1, 15.8, 1, "44% Br 4p, 29% I 5p"], [16.1, 12.5, 1, "32% Si 3s, 24% I 5p"], [16.6, 12.0, 1, "38% Si 3s, 21% I 5p"], [21.4, 10.6, 2, "86% I 5s"], [22.1, 9.7, 2, "74% I 5s"], [24.7, 12.4, 2, "80% Br 4s"]], "BEB_cross_section_Å²": {"10 eV": 0.235, "12 eV": 1.9, "15 eV": 5.5, "20 eV": 10.4, "30 eV": 15.8, "50 eV": 18.7, "70 eV": 18.4, "100 eV": 16.7, "200 eV": 12.0, "500 eV": 6.56, "1000 eV": 3.85}, "its_peak": {"eV": 54, "Å²": 18.8}, "BEB_rate_coefficient_for_Maxwellian_electrons_m³_per_s": {"kT = 2 eV": 9.5e-16, "kT = 3 eV": 6.9e-15, "kT = 5 eV": 3.8e-14, "kT = 10 eV": 1.7e-13}, "agreement": "Its first level, at 8.53 eV, is 3% above ωB97M-V's vertical ionisation energy without its spin–orbit shift. Its peak is 10% above that on Hartree–Fock's levels, and its rate at kT = 3 eV is 17% above theirs."}, "in_ωB97M-V": {"dipole_moment_D": 0.4, "mean_polarisability_Å³": 18.3}, "atoms_in_ωB97X-D3(BJ)_Å": "Si 0.000 0.000 0.000; Br 1.550 -1.187 -1.030; I 0.711 2.300 0.142; I -0.377 -0.907 2.202", "run_times": ["ωB97X-D3(BJ) relaxations of a neutral species, with its vibrations, and its single points in four functionals and with spin–orbit coupling, and its ions at that structure, its Hartree–Fock orbitals and its dipole in small fields, in PySCF (4 atoms): 501 s on 8 vCPUs (AMD EPYC).", "ωB97X-D3(BJ) single points of a neutral and its cation, with the neutral's Hartree–Fock orbitals and G0W0 levels, in PySCF (4 atoms): 87 s on 4 vCPUs (AMD EPYC)."]}